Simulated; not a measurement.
{"formula": "DyMn2Ge2", "space_group": "I4/mmm", "property": "magnetic moments under pressure", "method": {"name": "r²SCAN, from cells of slightly less and more volume with the shape and atoms relaxed, at 0 K", "program": "our DFT code", "known_error": "In our tests of r²SCAN on three strongly magnetic metals, the net moment's fall with pressure was within 12% of the measured one in two of them, but three times too small in YFe₂, and in 29 crystals whose d ln m/d ln V was 1 or more, another meta-GGA found no magnetic order in half, and typically differed by a factor of two in the rest; none of those tests used our PAW files with 4f in the core."}, "notes": ["r²SCAN can give V, Cr or Mn moments that are too large, or that the real metal lacks, and may then make it far too soft. In one test, on ten metals in which a third or more of the atoms were of those elements and had at least 1 μB, three bulk moduli were 24 to 43% below the measured ones, and the rest within 18%.", "The remaining notes are on the crystal's structure and ground state.", "Dy is calculated as trivalent, with its 4f electrons held in the core, so their moment and levels are left out. Its PAW file is pslibrary's, regenerated with an added f projector that was set by agreement with VASP.", "r²SCAN can give a metal moments that are too large, or that the real one lacks, and can choose the wrong order.", "r²SCAN's large moments on Mn made several metals' volumes over 5% too large in our tests."], "caution": "The crystal's structure or ground state is in some doubt; see the notes after the results.", "structure": {"cell": {"a": 4.068, "c": 10.863}, "sites": [["Dy", "2a", 0, 0, 0], ["Mn", "4d", 0, 0.5, 0.25], ["Ge", "4e", 0, 0, 0.3846]], "relaxed_in": "r²SCAN", "starting_structure": "a calculated one from the Materials Project"}, "values": {"log_moment_slope_with_log_volume": 0.71, "hydrostatic_bulk_modulus_GPa": 86.2}, "ground_state": {"method": "r²SCAN", "program": "our DFT code", "energy_above_hull_meV_per_atom": 0, "magnetic_order_without_4f_moments": "antiferromagnetic"}, "notes_on_the_results": {"notes": ["With 2% less and more volume (steps of 0.02 in ln V), and the shape and atoms relaxed, in the same magnetic order, the pressure changes by +1.80 and −1.65 GPa, which is a bulk modulus of 86.2 GPa. Each 1% of volume changes a by 0.34% and c by 0.33%.", "The integral of the spin density's size, which is 1.61 μB per atom, changes by −1.45% when squeezed and by +1.38% when stretched, so d ln m/d ln V is 0.71.", "The remaining notes are on the crystal's structure and ground state.", "In its magnetic order, a distortion shifts atoms by up to 0.03 Å, which is averaged out in the structure that is given."]}, "run_times": {"this_property": ["Our DFT code, r²SCAN relaxation in a fixed cell, 5 runs (20 atoms, 288 k-points, spin-polarised): from 61 s to 1.8 min (both of those: 2 steps) on 16 vCPUs (AMD EPYC), summing to 7.2 min."]}}